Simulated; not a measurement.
{"formula": "ScAu4ZnAl2", "space_group": "R-3m", "property": "plasma frequency and Fermi velocity", "method": {"name": "r²SCAN", "program": "The DFT code and BoltzTraP2 26.3.1", "known_error": "In our tests on 28 metals, its plasma frequencies missed the measured ones by 13% in the median and were mostly too high, most of all in the magnets Fe and FeSn, at 1.7 and 2.6 times the measured."}, "notes": ["BoltzTraP2 interpolated the bands from 438 irreducible k-points. The sums over the Fermi surface are at 300 K, without spin–orbit coupling. The plasma frequency is Drude's, unscreened. All electrons are taken to have one mean free path λ, which isn't calculated. Correlations that make electrons heavier are left out."], "values": {"plasma_frequency_eV": 5.69, "rms_fermi_velocity_1e5_m_per_s": 7.34, "resistivity_times_mean_free_path_1e-16_ohm_m2": 11.8, "lowest_plasma_frequency_eV": 5.57, "highest_plasma_frequency_eV": 5.76, "resistivity_times_mean_free_path_along_best_axis_1e-16_ohm_m2": 11.6, "resistivity_times_mean_free_path_along_worst_axis_1e-16_ohm_m2": 12.2}, "structure": {"cell": {"a": 4.42, "c": 24.117}, "sites": [["Sc", "3a", 0, 0, 0], ["Au", "6c", 0, 0, 0.1291], ["Au", "6c", 0, 0, 0.3889], ["Zn", "3b", 0, 0, 0.5], ["Al", "6c", 0, 0, 0.2493]], "relaxed_in": "r²SCAN", "starting_structure": "a calculated one from the Alexandria database"}, "ground_state": {"method": "r²SCAN", "program": "dft", "energy_above_hull_meV_per_atom": 86, "magnetic_order": "none"}, "notes_on_the_results": {"notes": ["The plasma frequency is 5.76 eV in the ab plane and 5.57 along c, with a root mean square of 5.69. On their own k-mesh, these sums have 0.39 states per eV and atom at the Fermi level.", "The resistivity times λ is 11.6 × 10⁻¹⁶ Ω m² in the ab plane and 12.2 along c, with a harmonic mean of 11.8."]}, "run_times": {"this_property": ["r²SCAN single point with band energies (8 atoms, 392 k-points, bands at 66 k-points): 15 s on 4 vCPUs (AMD EPYC).", "r²SCAN single point with band energies, 4 runs (8 atoms, 392 k-points): from 10 s (bands at 438 k-points) to 16 s (bands at 320 k-points) on 16 vCPUs (AMD EPYC), summing to 51 s.", "BoltzTraP2, band interpolation and Boltzmann transport, 3 runs (8 atoms, 6 bands): from 17 s (438 irreducible k-points) to 20 s (169 irreducible k-points) on 4 vCPUs (AMD EPYC), summing to 55 s.", "Together these used 18 vCPU-minutes."]}}